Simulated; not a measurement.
{"formula": "Y2AuS", "space_group": "Cmcm", "property": "optical response and colour of a metal", "method": {"name": "r²SCAN", "program": "dft", "known_error": "In our tests on 21 metals, its reflectance near 633 nm missed the measured one by 4 percentage points in the median, but by 19 to 28 in copper, TiN and AuAl₂, and in an earlier test by 38 in VN."}, "notes": ["The spectrum is that of independent particles, without local fields or spin–orbit coupling. The free electrons' damping isn't calculated, but taken as 0.1 eV. The transitions between bands are smeared by 0.1 eV, and their lifetimes, which would smooth peaks and dips, are left out.", "A reflectance is a flat surface's at normal incidence, and the colour is that of its mirror reflection in daylight. They and ε are means over polarisations. The film is free-standing and has that mean ε, and the sunlight is AM1.5G. The sphere is far smaller than the wavelength, and a value for a range is a mean over photon energy. The dip is the lowest clear local minimum from 390 to 750 nm, and its place is only rough.", "r²SCAN puts the filled d bands of Au too high, so any transitions from them begin too low, in a true metal by some tenths of an eV.", "The lowest plasmon is taken as the first energy at which ε₁ rises through zero with an ε₂ under 2, or under 5 if that zero is sharp. The strongest peak of energy loss can lie far higher. Over 8 eV ε₁ often grazes zero, so the plasmon can be many eV wide, and another zero could have counted. Its energy hasn't been tested against measurement."], "values": {"unscreened_plasma_energy_of_free_electrons_eV": 3.55, "least_unscreened_plasma_energy_over_polarisations_eV": 1.92, "polarisation_of_plasmon_and_onset": "along a", "lowest_plasmon_eV": 14.27, "interband_onset_eV": null, "reflectance_percent": {"450 nm": 32, "550 nm": 51, "633 nm": 58, "650 nm": 57}, "permittivity_at_633_nm": {"ε1": -5.0, "ε2": 12}, "dip_in_reflectance": {"wavelength_nm": 400, "reflectance_percent": 20}, "interband_ε2": {"0.5 eV": 74, "0.75 eV": 36, "1 eV": 22, "1.25 eV": 17, "1.5 eV": 13, "2 eV": 11, "3 eV": 3.5, "5 eV": 6.0}, "plasmonic_quality_−ε1/ε2_at_633_nm": 0.43, "colour_CIELAB": {"L*": 77, "a*": -1, "b*": 23, "C*": 23}, "sunlight_absorbed_by_an_opaque_piece_percent": 44, "daylight_through_a_10_nm_film_percent": 49, "width_of_hyperbolic_range_eV": 0.0, "absorption_of_a_small_sphere_in_water_um2_per_um3": {"400 to 700 nm": 35, "700 to 1350 nm": 7.6}, "mean_interband_ε2_from_800_to_2500_nm": 28}, "structure": {"cell": {"a": 3.923, "b": 22.583, "c": 4.119}, "sites": [["Y", "4c", 0, 0.0707, 0.25], ["Y", "4c", 0, 0.3142, 0.25], ["Au", "4c", 0, 0.4538, 0.25], ["S", "4c", 0, 0.1928, 0.25]], "relaxed_in": "r²SCAN", "starting_structure": "a calculated one from the Alexandria database"}, "ground_state": {"method": "r²SCAN", "program": "dft", "energy_above_hull_meV_per_atom": 5, "magnetic_order": "none"}, "notes_on_the_results": {"notes": ["The free electrons' plasma energy is 3.55 eV (4.2 along a, 1.9 along b and 4.0 along c). The plasmon is given for light polarised along a, where the crystal conducts best. That polarisation's ε₁ first rises through zero at 2.94 eV, but with an ε₂ of 3.0 that is too damped to count as a plasmon. With such a loss a zero counts only if its width is under a fifth of its energy, and this one's width is 0.87 eV. The lowest zero that is sharp, or has little loss, is the plasmon at 14.27 eV.", "Up to 8 eV, the mean ε₂ of the transitions between bands has a local peak of 6.9 at 5.6 eV. For light polarised along a, the ε₂ of the transitions between bands is already over 1 at 0.3 eV, the lowest energy that is looked at, so no onset is given. A clear window, in which it stays under 1 just above the plasmon, is looked for only where the plasmon lies under 5 eV.", "At 633 nm, depending on the polarisation, it reflects 62% along a, 56% along b and 57% along c, a contrast of 7 points by the unrounded values.", "Between 0.5 and 5 eV, a small sphere of it in water absorbs with its most prominent peak at 2.47 eV, where its cross-section for each volume is 49 μm² per μm³ and ε is −2.8 + 4.1i for the polarisation that absorbs most. The sphere's plasmon needs ε₁ near −3.5 and a small ε₂.", "From 0.3 eV, the lowest energy that is looked at, to 1.34 eV, ε₁ is negative for one polarisation and positive for another, and that is the widest of several such stretches. But to count as hyperbolic it has to be larger in size than ε₂ in both, and no such range is 0.05 eV wide. Within that stretch it comes nearest at 0.47 eV, where ε is −49 + 113i along a, 13 + 44i along b and −61 + 106i along c."]}, "run_times": {"this_property": ["r²SCAN single point with independent-particle optics (8 atoms, 432 k-points, 72 empty bands): 34 min on 4 vCPUs (AMD EPYC)."]}}